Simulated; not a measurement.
{"formula": "Na2Pb3PaSe6", "space_group": "C2/m", "property": "relaxed structure and formation energy", "method": {"name": "r²SCAN+rVV10", "program": "dft", "known_error": "On compounds of Pa to Cm in our tests, with or without rVV10, it missed over 50 measured formation enthalpies by 0.07 to 0.08 eV per atom and 147 volumes by 2.2% on average. Its competing phases and elements may have used any of our builds. Put on one zero, their energies agreed within 0.13 meV per atom in nine of ten, but about one magnetic run in fifty ended in another state."}, "notes": ["A learned potential took the relaxation's first steps, and DFT finished it. No distortion of lower symmetry was looked for, except any that an order of spins or orbitals brings, so the crystal may be unstable against one.", "The values with spin–orbit coupling rest on a further run, with no atom moved and the spins started along c. All the others leave it out. With Pa to Cm we haven't tested the coupling's effect on the formation energy against measurement, and it can differ much between functionals and between programs.", "The hull is built from a list of measured and predicted phases of these elements, in the same method. Most of those were relaxed by a learned potential and then loosely by DFT, which in a few left the potential's cell as it was.", "In our tests the cohesive energies of Th to Cm missed by up to 1 eV per atom.", "Without spin–orbit coupling, which lowers free atoms of Tl, Pb, Bi and Po, the cohesive energy is too high.", "A label such as Pb1 counts that element's sites, in the structure's order.", "The formation energy is relative to bcc Na, fcc Pb, tetragonal Pa and trigonal Se.", "Our list of phases has no other structure of this formula, so none was compared.", "Few compounds of Pa have been made, so a missing competing phase is likelier than usual.", "A partly filled 5f shell has several states in r²SCAN, and a calculation can end in one that is up to 0.1 eV per atom above the lowest, with another gap and another ranking of the magnetic orders.", "The moments on protactinium are the spins alone, without the orbital moment, which opposes the spin and is usually as large or larger. The real moments on protactinium, and their order, may be quite different, or they may vanish.", "Protactinium has no stable isotope, so this crystal is radioactive.", "Its two gaps alone don't show whether spin–orbit coupling has inverted the bands.", "With spin–orbit coupling a gap in r²SCAN+rVV10 is usually too narrow, unless the bands are inverted, so it needn't be nearer the real one than the gap without.", "r²SCAN+rVV10 can choose the wrong magnetic order, or give one to a crystal that really has none."], "caution": "Some of these results are doubtful; see the notes after them.", "values": {"formation_energy_eV_per_atom": -1.114, "energy_above_hull_meV_per_atom": 11, "cohesive_energy_eV_per_atom": 4.0, "band_gap_eV": 0.85, "gap_is_direct": false, "least_direct_gap_eV": 0.87, "density_g_per_cm3": 6.87, "volume_Å3_per_atom": 27.63, "magnetic_order": "ferromagnetic", "kind_of_order_is_decided_in_this_method": false, "net_moment_μB_per_formula_unit": 1.0, "formation_energy_with_spin_orbit_eV_per_atom": -1.055, "band_gap_with_spin_orbit_eV": 0.47, "dimensions_of_bonding": 3, "is_polar": false, "nearest_neighbours_Å": {"Pa–Se": 2.86, "Na–Se": 3.0, "Pb–Se": 3.0}, "neighbours": {"Na": "6 Se (2 at 3.00, 2 at 3.01 and 2 at 3.06 Å) [NaSe₆ octahedron, angles 85 to 93°]", "Pb1": "6 Se (4 at 3.05 and 2 at 3.13 Å) [PbSe₆ octahedron, angles 83 to 97°]", "Pb2": "6 Se (2 at 3.00, 2 at 3.05 and 2 at 3.20 Å) [PbSe₆ octahedron, angles 84 to 94°]", "Pa": "6 Se (4 at 2.86 and 2 at 2.90 Å) [PaSe₆ octahedron]", "Se1": "1 Pa at 2.90 Å, 3 Pb (2 at 3.00 and 1 at 3.13 Å) and 2 Na at 3.06 Å", "Se2": "1 Pa at 2.86 Å, 2 Na at 3.00 and 3.01 Å and 3 Pb (2 at 3.05 and 1 at 3.20 Å)"}, "lowest_mixture_of_other_formulas": [{"formula": "PbSe", "space_group": "Fm-3m", "share_of_atoms": 0.5, "formation_energy_eV_per_atom": -0.669, "structure_is_from": "the Materials Project"}, {"formula": "Na2PaSe3", "space_group": "C2/m", "share_of_atoms": 0.5, "formation_energy_eV_per_atom": -1.581, "structure_is_from": "OQMD"}], "energy_above_that_mixture_meV_per_atom": 11}, "structure": {"cell": {"a": 7.378, "b": 12.741, "c": 7.456, "beta": 108.88}, "sites": [["Na", "4g", 0, 0.1673, 0], ["Pb", "2c", 0, 0, 0.5], ["Pb", "4h", 0, 0.3341, 0.5], ["Pa", "2b", 0, 0.5, 0], ["Se", "4i", 0.2635, 0, 0.2442], ["Se", "8j", 0.2375, 0.3417, 0.2335]], "relaxed_in": "r²SCAN+rVV10", "before_relaxation": {"source": "a calculated one from the Alexandria database", "space_group": "C2/m", "cell": {"a": 7.485, "b": 12.93, "c": 7.506, "beta": 109.08}, "sites": [["Na", "4g", 0, 0.1679, 0], ["Pb", "2c", 0, 0, 0.5], ["Pb", "4h", 0, 0.3353, 0.5], ["Pa", "2b", 0, 0.5, 0], ["Se", "4i", 0.2664, 0, 0.2433], ["Se", "8j", 0.2356, 0.3437, 0.2334]]}}, "notes_on_the_results": {"notes": ["Another state ties with parallel spins, which are shown by convention.", "Through its 6 Se, Na shares edges with 3 Na, 6 Pb and 3 Pa, and corners with 6 Pb. Through its 6 Se, each Pb shares edges with 4 Na, 6 Pb and 2 Pa, and corners with 4 Na and 2 Pa. Through its 6 Se, Pa shares edges with 6 Na and 6 Pb, and corners with 6 Pb.", "The magnetic order is undecided, since the lowest states are too close to rank with confidence. The spins lie 7.4 Å or more apart and hardly couple, so they would be paramagnetic at all but the lowest temperatures.", "The gap depends on the order: in r²SCAN+rVV10 and on the same k-points, another state, with opposed spins and no net moment, has a gap that is 0.11 eV wider.", "The band gap is indirect, from the zone-boundary point k = (0, 0, 0.5) to a point near k = (0.45, 0.03, −0.57). Both edges of the gap belong to the majority spin. The least direct gap within one spin lies at a point near k = (0.42, 0.01, −0.58). r²SCAN puts the filled 5f levels of protactinium too high and the empty ones too low, so the real gap may be much wider than r²SCAN's. Here k is in the reciprocal axes of the conventional cell."]}, "run_times": {"relaxation_and_ground_state": ["The learned potential PET-MAD, first guess at the structure, which DFT may not use (12 atoms): 13 s on 4 vCPUs (AMD EPYC).", "r²SCAN+rVV10 single point, 2 runs (12 atoms): 19 s (63 k-points, light settings) and 26 s (3×3×3 k-mesh, spin-polarised) on 4 vCPUs (Intel Xeon).", "r²SCAN+rVV10 single point, 11 runs (spin-polarised): from 5 s (12 atoms, 4×4×4 k-mesh, light settings) to 68 s (24 atoms, 60 k-points) on 16 vCPUs, summing to 3.8 min.", "r²SCAN+rVV10 relaxation (12 atoms, 4×4×4 k-mesh, spin-polarised, 6 steps): 32 s on 16 vCPUs (Intel Xeon).", "r²SCAN+rVV10 single point with band energies, 4 runs (12 atoms, spin-polarised): from 8 s (32 k-points, bands at 16 k-points) to 37 s (120 k-points, bands at 136 k-points) on 16 vCPUs, summing to 1.8 min.", "r²SCAN+rVV10+SOC single point with band energies, 2 runs (12 atoms, 32 k-points): 51 s (bands at 16 k-points) and 80 s (with a search for the band edges over many further k-points) on 16 vCPUs (Intel Xeon).", "Together these used 2.3 vCPU-hours."]}}